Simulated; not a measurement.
{"formula": "Hf2NbC3", "space_group": "Pnma", "property": "orbital make-up of the electronic states", "method": {"name": "r²SCAN, with Löwdin's projections of the states", "program": "our DFT code", "known_error": "In our tests on 61 crystals, our DFT code and VASP agreed within 0.05 eV on a centre and 1 point on a share nine times in ten, but another choice of orbitals often changes a share by 10 to 60% of itself, and typically moves a centre by 0.1 eV, or by 0.3 for an early metal's d and 0.7 for a metal's p."}, "notes": ["Our DFT code projects the states on free atoms' orbitals, made orthogonal by Löwdin's method, and our own script averages over energy, so counts and shares are approximate.", "A shell's centre is the mean energy of the middle 80% of its filled states, over all its element's atoms, and its marks are the means around their 10% and 90% points. Its count includes its share of the bonds, so a formally empty shell has one too.", "Energies are from the Fermi level, and states are counted down to −17 eV. A shell may have gaps between its marks, so its centre is a mean and needn't be a level. Weight in a distant band can pull a mark far out, and the centre too.", "Densities of states are of both spins, and are converged to about 5%, except beside narrow peaks and in dips. Those at the Fermi level are averaged over about 0.1 eV, so beside a steep edge they take in its tail.", "The rest of the states lies in shells that aren't named, such as most elements' outer s, or in no orbital, as between the atoms. Most metals' empty p shells aren't projected on, so their neighbours' counts and shares take in part of that weight.", "These states are calculated without spin–orbit coupling, which would split Hf 5d."], "values": {"filled_shells": {"Hf 5d": {"electrons_per_atom": 2.8, "centre_eV": null, "lower_mark_eV": null, "upper_mark_eV": -1.9}, "Nb 4d": {"electrons_per_atom": 3.8, "centre_eV": null, "lower_mark_eV": null, "upper_mark_eV": -1.6}, "C 2p": {"electrons_per_atom": 3.3, "centre_eV": -3.67, "lower_mark_eV": -5.6, "upper_mark_eV": -1.6}}, "states_at_the_fermi_level_per_eV_per_atom": 0.24, "mean_states_per_eV_per_atom_in_ranges_from_the_fermi_level": {"−1.5 to 0 eV": 0.17, "−0.3 to 0 eV": 0.22, "0 to 0.3 eV": 0.23, "0 to 1.5 eV": 0.31}, "shares_at_the_fermi_level_percent": {"C 2p": 36, "Nb 4d": 35, "Hf 5d": 25, "the rest": 4}, "states_at_the_fermi_level_per_eV_per_atom_of_its_element": {"Hf 5d": 0.18, "Nb 4d": 0.5, "C 2p": 0.17}}, "structure": {"cell": {"a": 6.478, "b": 4.583, "c": 9.721}, "sites": [["Hf", "4c", 0.1239, 0.25, 0.2493], ["Hf", "4c", 0.1266, 0.25, 0.9171], ["Nb", "4c", 0.124, 0.25, 0.5844], ["C", "4c", 0.3719, 0.25, 0.4179], ["C", "4c", 0.3753, 0.25, 0.7507], ["C", "4c", 0.3778, 0.25, 0.0817]], "relaxed_in": "r²SCAN", "starting_structure": "a calculated one from the Alexandria database"}, "ground_state": {"method": "r²SCAN", "program": "our DFT code", "energy_above_hull_meV_per_atom": 5, "magnetic_order": "none"}, "notes_on_the_results": {"notes": ["Part of Hf 5d lies far down, among the s bands, which pull its lower mark down to −11.2 eV, and can pull its centre too, which comes out at −4.50 eV, so neither is given as a value.", "Part of Nb 4d lies far down, among the s bands, which pull its lower mark down to −9.6 eV, and can pull its centre too, which comes out at −4.22 eV, so neither is given as a value.", "Within 1.5 eV of the Fermi level the density of states, per eV and atom and averaged over about 0.1 eV, is highest (0.42) at +1.45 eV. Within 1.5 eV of the Fermi level it is lowest (0.13) at −1.10 eV."]}, "run_times": {"this_property": ["Our DFT code, r²SCAN single point with density of states (24 atoms, 192 k-points, 980-point k-mesh for the density of states): 77 s on 16 vCPUs (AMD EPYC)."]}}